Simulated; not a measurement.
{"formula": "Fe4RhPt", "space_group": "F-43m", "property": "optical response and colour of a metal", "method": {"name": "r²SCAN", "program": "dft", "known_error": "In our tests on 21 metals, its reflectance near 633 nm missed the measured one by 4 percentage points in the median, but by 19 to 28 in copper, TiN and AuAl₂, and in an earlier test by 38 in VN."}, "notes": ["The spectrum is that of independent particles, without local fields or spin–orbit coupling. The free electrons' damping isn't calculated, but taken as 0.1 eV. The transitions between bands are smeared by 0.1 eV, and their lifetimes, which would smooth peaks and dips, are left out.", "A reflectance is a flat surface's at normal incidence, and the colour is that of its mirror reflection in daylight. They and ε are means over polarisations. The film is free-standing and has that mean ε, and the sunlight is AM1.5G. The sphere is far smaller than the wavelength, and a value for a range is a mean over photon energy. The dip is the lowest clear local minimum from 390 to 750 nm, and its place is only rough.", "These are the figures of the magnetic order that is given, and can change much with that order. The plasma energy and colour can be far off if the moments are false.", "The lowest plasmon is taken as the first energy at which ε₁ rises through zero with an ε₂ under 2, or under 5 if that zero is sharp. The strongest peak of energy loss can lie far higher. Over 8 eV ε₁ often grazes zero, so the plasmon can be many eV wide, and another zero could have counted. Its energy hasn't been tested against measurement.", "The remaining notes are on the crystal's structure and ground state.", "r²SCAN puts the magnetic metals Cr, Fe and Co too low in energy beside many of their compounds, so one that has been made can seem unstable, most of all where that element is among its competing phases.", "The magnetic orders were compared without spin–orbit coupling, which is strong on Rh, and can change which is lowest.", "r²SCAN can give a metal moments that are too large, or that the real one lacks, and can choose the wrong order."], "values": {"unscreened_plasma_energy_of_free_electrons_eV": 4.87, "lowest_plasmon_eV": 20.21, "interband_onset_eV": null, "reflectance_percent": {"450 nm": 61, "550 nm": 57, "633 nm": 57, "650 nm": 58}, "permittivity_at_633_nm": {"ε1": 1.6, "ε2": 27}, "dip_in_reflectance": {"wavelength_nm": 500, "reflectance_percent": 54}, "interband_ε2": {"0.5 eV": 54, "0.75 eV": 28, "1 eV": 30, "1.25 eV": 27, "1.5 eV": 28, "2 eV": 26, "3 eV": 21, "5 eV": 7.0}, "colour_CIELAB": {"L*": 80, "a*": 3, "b*": -3, "C*": 4}, "sunlight_absorbed_by_an_opaque_piece_percent": 40, "daylight_through_a_10_nm_film_percent": 17, "absorption_of_a_small_sphere_in_water_um2_per_um3": {"400 to 700 nm": 10, "700 to 1350 nm": 4.5}, "mean_interband_ε2_from_800_to_2500_nm": 31}, "structure": {"cell": {"a": 6.748}, "sites": [["Fe", "16e", 0.6254, 0.6254, 0.6254], ["Rh", "4a", 0, 0, 0], ["Pt", "4c", 0.25, 0.25, 0.25]], "relaxed_in": "r²SCAN", "starting_structure": "a calculated one from the Alexandria database"}, "ground_state": {"method": "r²SCAN", "program": "dft", "energy_above_hull_meV_per_atom": 135, "magnetic_order": "ferromagnetic"}, "notes_on_the_results": {"notes": ["The mean ε₁ first rises through zero at 1.00 eV, but with an ε₂ of 33 that is too damped to count as a plasmon. The lowest zero that is sharp, or has little loss, is the plasmon at 20.21 eV.", "The mean ε₂ of the transitions between bands is already over 1 at 0.3 eV, the lowest energy that is looked at, so no onset is given. A clear window, in which it stays under 1 just above the plasmon, is looked for only where the plasmon lies under 5 eV.", "The absorption of a small sphere of it in water has no strong, clear peak between 0.5 and 5 eV, but rises to 70 μm² per μm³ by 5 eV. The sphere's plasmon needs ε₁ near −3.5 and a small ε₂."]}, "run_times": {"this_property": ["r²SCAN single point with independent-particle optics (6 atoms, 11×11×11 k-mesh, 112 bands, k·p interpolation between the k-points, spin-polarised): 2.2 min on 4 vCPUs (Intel Xeon)."]}}